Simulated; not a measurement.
{"formula": "Cu6AgZn12", "space_group": "R-3", "property": "electric field gradients and quadrupole couplings", "method": {"name": "r²SCAN", "program": "dft", "known_error": "In our tests on 74 crystals, 83 quadrupole couplings of various elements lay typically 10% from the measured ones, and within 25% four times in five, though small ones can be far off."}, "notes": ["The gradients are for atoms at rest. Vzz is the tensor's principal value of largest size. A coupling is the size of eQVzz/h, for the isotope's tabulated quadrupole moment Q (Stone, IAEA, INDC(NDS)-0833, 2021). A site's number counts its element's sites in the structure's order."], "caution": "Some of these results are doubtful; see the notes after them.", "structure": {"cell": {"a": 11.55, "c": 6.48}, "sites": [["Cu", "18f", 0.0332, 0.2771, 0.3262], ["Ag", "3a", 0, 0, 0], ["Zn", "18f", 0.0134, 0.1438, 0.6602], ["Zn", "18f", 0.0633, 0.5604, 0.6722]], "relaxed_in": "r²SCAN", "starting_structure": "a calculated one from the Alexandria database"}, "values": {"sites": {"Cu": {"Vzz_1e21_V_per_m2": 0.61, "asymmetry": 0.99, "isotope": "63Cu", "quadrupole_coupling_size_MHz": 3.23, "highest_NQR_line_MHz": 1.86}, "Ag": {"Vzz_1e21_V_per_m2": 0.87, "asymmetry": 0.0}, "Zn1": {"Vzz_1e21_V_per_m2": -1.24, "asymmetry": 0.83, "isotope": "67Zn", "quadrupole_coupling_size_MHz": 3.65, "highest_NQR_line_MHz": 0.991}, "Zn2": {"Vzz_1e21_V_per_m2": -1.19, "asymmetry": 0.17, "isotope": "67Zn", "quadrupole_coupling_size_MHz": 3.52, "highest_NQR_line_MHz": 1.05}}}, "ground_state": {"method": "r²SCAN", "program": "dft", "energy_above_hull_meV_per_atom": 52, "magnetic_order": "none"}, "notes_on_the_results": {"notes": ["At Cu, a coarser mesh of k-points changes the gradient by 10%.", "By Löwdin's projections, Cu's d orbitals hold 9.82 electrons, and dxy + dx²−y² − (dxz + dyz)/2 − dz² is 0.00, with z along the axis of Vzz. These counts move charge from anions to cations, so they compare only between sites with like neighbours, and to about 0.03 electron. A positive imbalance makes Vzz more positive, but uneven p orbitals, which aren't counted, often outweigh it.", "At Ag, Zn1 and Zn2, a coarser mesh of k-points may change the gradient by up to a quarter, or by 0.04 × 10²¹ V/m² where it is small.", "Where the asymmetry is near 1, Vzz's sign and axis say little."]}, "run_times": {"this_property": ["r²SCAN single point with electric field gradients, 2 runs (19 atoms): 29 s (392 k-points) and 53 s (864 k-points) on 16 vCPUs (Intel Xeon).", "r²SCAN single point (19 atoms, 392 k-points): 45 s on 16 vCPUs (Intel Xeon).", "Together these used 34 vCPU-minutes."]}}